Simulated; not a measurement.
{"formula": "AgCuCdSiSe4", "space_group": "I-4", "property": "point defect", "of": {"defect": "Li on Cd's site"}, "method": {"name": "HSE06 supercell at one k-point, with the atoms held where r²SCAN left them after a search in PBEsol, and corrected for its size", "program": "VASP 6.6.1, with our DFT code for the band gap and the permittivities, and pydefect 0.10.1 for the correction"}, "notes": ["Charges from +1 to −1 were calculated, in a supercell of 48 atoms whose images lie 10.8 Å apart. There, at one mean-value k-point, away from Γ, VASP relaxed eight defect structures with PBEsol, and then, with r²SCAN, the best at each charge that the defect held. A relaxation stops, often at its first step in the second functional, once it is predicted to gain under 4 meV more in the first or 8 meV in the second, and that gain is counted. One that runs out of steps may have up to 50 meV left. The size correction (after Kumagai and Oba) uses a static permittivity of 10.1 to 11.6 by axis.", "Only the nearest neighbours are listed, so longer bonds may be left out.", "The remaining notes are on the crystal's structure and ground state.", "r²SCAN puts Cu's and Ag's filled d levels too high, so such a compound's gap is typically 0.6 to 1.1 eV too narrow, and can close."], "caution": "Some of these results are doubtful; see the notes after them.", "structure": {"cell": {"a": 5.832, "c": 11.269}, "sites": [["Ag", "2a", 0, 0, 0], ["Cu", "2b", 0, 0, 0.5], ["Cd", "2c", 0, 0.5, 0.25], ["Si", "2d", 0, 0.5, 0.75], ["Se", "8g", 0.2054, 0.2622, 0.6265]], "relaxed_in": "r²SCAN", "starting_structure": "a calculated one from the Open Quantum Materials Database"}, "values": {"host_band_gap_eV": 1.37, "stable_charges": [0, -1], "transition_levels": [{"charges": "0/-1", "above_valence_band_eV": null, "below_conduction_band_eV": null}]}, "ground_state": {"method": "r²SCAN", "program": "our DFT code", "energy_above_hull_meV_per_atom": 12, "magnetic_order": "none"}, "notes_on_the_results": {"notes": ["VASP then ran HSE06 on two of the defect's structures and on the perfect cell, with the atoms held. Those are the states that were stable in r²SCAN or might become so, and the hybrid hasn't tested any other charge. The valence-band top is the perfect cell's highest level, moved by r²SCAN's step from its k-point to the true top, and the gap of 1.4 eV is HSE06's by our DFT code.", "A carrier is widely spread in the hybrid. In so small a cell its exchange with itself and the size correction then make its level too deep, so that isn't settled. In our tests such acceptors came out 0.15 to 0.35 eV deeper than measured.", "As the Fermi level rises through the gap, the defect's charge goes from 0 to −1. (0/−1) isn't settled, and came out 0.21 eV above the valence-band top and 1.17 eV below the conduction-band bottom. No positive state was found to be stable in the gap.", "Counting from the valence-band top, the study from r²SCAN's energies, in the same gap, has (0/−1) shallow, about 0.073 eV from the valence-band top by a hydrogen-like model.", "At a charge of −1, it has 4 Se at 2.62 Å, where Cd had 4 Se at 2.69 Å. At a charge of 0, with one unpaired electron, it has 4 Se at 2.63 Å, where Cd had 4 Se at 2.69 Å.", "At a charge of 0 a carrier has a wide orbital, which in so small a cell gains up to 0.11 eV too much by exchange with itself, so it may be bound that much less."], "on_the_method": {"known_error": "Only two deep acceptors' levels were checked, which were 0.06 and 0.13 eV deeper than measured."}}, "run_times": {"this_property": ["Our DFT code, r²SCAN single point (8 atoms, 4×4×4 k-mesh): 8 s on 4 vCPUs (AMD EPYC).", "Our DFT code, HSE06 single point with band energies (8 atoms, 75 k-points, bands at 1 k-point): 58 s on 16 vCPUs (AMD EPYC).", "Our DFT code, r²SCAN single point with band energies (8 atoms, 5×5×5 k-mesh, bands at 4 k-points): 15 s on 4 vCPUs (AMD EPYC).", "Our DFT code, r²SCAN DFPT Γ-point phonons, permittivity and Born charges with their ground state (8 atoms, 200 k-points, further k-points of its own for the field's response): 75 s on 16 vCPUs (AMD EPYC).", "pydefect, finite-size charge corrections, 8 runs: 2 to 3 s each on 4 vCPUs (AMD EPYC), summing to 20 s.", "Its runs, timed or not, include those on the perfect crystal, and the semilocal search for the defect's structures."]}}